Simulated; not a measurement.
{"subject": "Diffusion of one Co adatom on Ta(110) with Cr in a quarter of its top layer", "series": ["Adatoms on Ta(110) with Cr in a quarter of its top layer, in which the adatom changes", "Co adatoms on Ta(110), with a solute in a quarter of its top layer, in which the solute changes"], "substrate": "The cell has Cr₄Ta₆₀ and one adatom, in 11.37 × 11.37 Å at 109°, and is 22.4 Å high. It was cut from the bcc crystal (a = 3.281 Å in PBEsol), with close-packed rows along x, and its lowest 32 atoms are held. The added element's arrangement is a chosen model, p(2×2), and wasn't compared with others, such as mixed, clustered or misfitted ones. The clean slab was relaxed in each semilocal method, also from one random shake, which found nothing lower by over 0.02 eV. No other reconstruction was tried, whatever the real face does.", "method": {"PBEsol": "Plane-wave PAW in the DFT code, with a cutoff of 420 eV (the middle of a smooth one), 3 × 3 k-points centred on Γ, Gaussian smearing of 0.15 eV extrapolated to zero, and a dipole correction. Spin is collinear, with a free moment. Each site and saddle is converged to 0.03 eV/Å on DFT's own forces, and each saddle's DFT curvature along its path is negative or nearly zero, unless a doubt says otherwise. Forces had an SCF tolerance of 1e-6 eV an atom, which is looser than the default. Each energy had the default, and the program's search for lower electronic states. In a magnetic slab that search keeps the order of the slab's moments.", "r²SCAN+rVV10": "Converged in the same way at its own lattice constant (+0.4%), with a cutoff of 510 eV. PBEsol's points didn't give its barriers, so it had a search of its own, from those paths.", "RPBE": "Converged in the same way at its own lattice constant (+1.8%), with a cutoff of 420 eV. Its points began at PBEsol's, and it had no search of its own for other sites or paths.", "search": "The learned potential PET-OMat-S v1.0.0, corrected to this case's 62 PBEsol points, proposed the structures. From 13 unlike places it found 3 sites and traced 7 paths between sites, and 6 exchanges with one surface atom, of which DFT followed the lowest if it came within about 0.6 eV of the hops. Every energy here is DFT's, but which sites a saddle joins, and the stability of each point in other directions, rest on that corrected potential.", "left_out": "The energies have no zero-point or thermal part, and no spin–orbit coupling. The cell is neutral, and the surface has no defects but those named."}, "known_errors": ["No measurement on a strained, capped, alloyed or partly covered metal was compared. Against 87 measured barriers on flat faces, mostly of metals, r²SCAN+rVV10's median error is 26% (0.08 eV), more often too high than too low, which misses our mark of 20%. Between cases that share an adatom or a substrate and differ by over 0.1 eV, it has the right order in 169 of 186 pairs, with a mean error of 47% of the mean difference. The measurements have errors too, and those of different laboratories sometimes differ severalfold. On the 67 that all three have, the median errors are 25% in r²SCAN+rVV10, 26% in PBEsol and 19% in RPBE.", "Against 26 measured adsorption energies of metal atoms, nearly all on metals, r²SCAN+rVV10's median error is 26% (0.53 eV; always guessing the measured median gives 15%), and it binds too strongly in 21. That misses our mark of 10%.", "A harder search from other starts, begun on another potential, was made for 24 random cases of this sort. It changed none of 31 barriers by over 0.03 eV, and 2 more had a value in only one of the searches. Rearranged structures are only met by chance, and it met one over 0.1 eV below the usual search's lowest in 1 of those cases. In one its lowest site was 1.6 eV (20%) higher.", "In 15 random cases on flat metals, two more layers with a finer k-mesh and more vacuum changed barriers by a mean of 0.01 eV (2% of their mean size) and at most 0.03 eV, and adsorption energies by a mean of 0.04 eV (1% or less of their mean size) and at most 0.14 eV. In 1 case the larger cell gave no barrier. In one more the two cells' lowest sites were unlike structures, 2.8 eV apart.", "In 11 random cases on flat metals, a wider cell changed barriers by a mean of 0.01 eV (3% of their mean size) and at most 0.07 eV, and adsorption energies by a mean of 0.04 eV (1% of their mean size) and at most 0.11 eV. In one more the two cells' lowest sites were unlike structures, 1.1 eV apart."], "meanings": "An adsorption energy is from the clean slab and the free atom, and is negative where the atom binds. A barrier for hopping is the highest saddle on the lowest route that was found from the adatom's lowest site to a copy of it, less that site's energy. A structure counts as rearranged, and not as a site, if an atom of the slab has left its place, or if the adatom lies over 2 Å below where it would touch the slab from above (by covalent radii). In an exchange the adatom takes a surface atom's place, and that atom becomes the adatom. Its barrier also counts from the lowest site.", "energies_eV": {"barrier for hopping, in the easiest direction": {"PBEsol": 0.99, "r²SCAN+rVV10": 0.728, "RPBE": 0.817}, "barrier for exchange with a surface atom": {"r²SCAN+rVV10": 1.054}, "adsorption energy": {"PBEsol": -5.708, "r²SCAN+rVV10": -4.567, "RPBE": -4.431}}, "not_found": ["The barrier for exchange with a surface atom isn't given in PBEsol and RPBE, as PBEsol's lowest route ends halfway, with the two atoms sharing one place, and the rest of the way may be far higher. That route's top lies 0.32 and 0.80 eV above the site.", "The energy after an exchange from the adatom's lowest site isn't given in PBEsol, as that exchange was followed only halfway."], "agreement_between_methods": ["The barrier for hopping spans 0.262 eV among these 3 methods, or 31% of their mean size.", "The adsorption energy spans 1.277 eV among these 3 methods, or 26% of their mean size.", "They agree on the sign of each energy that more than one of them gives."], "rates_per_second": {"about": "At 25, 100, 250 and 400 °C, for crossing one copy of that saddle from the site that its barrier counts from, by transition-state theory with no tunnelling or recrossing. Every method takes PBEsol's prefactors, which treat the adatom alone, on a held slab, as a quantum harmonic oscillator. The prefactors haven't been checked against measurements, and an error of 0.1 eV in a barrier changes a rate 49-fold at 25 °C and 5.6-fold at 400 °C.", "hopping, in the easiest direction": {"prefactor": "2.7e12, 2.7e12, 2.7e12, 2.7e12 (from vibrations of 2.7, 4.5 and 7.2 THz at the site, and 4.7 and 6.9 THz across the saddle)", "PBEsol": "5.0e-5, 1.1e-1, 7.8e2, 1.0e5", "r²SCAN+rVV10": "1.3e0, 4.0e2, 2.6e5, 9.5e6", "RPBE": "4.2e-2, 2.5e1, 3.6e4, 2.0e6", "fastest_over_slowest": "2.7e4, 3.5e3, 3.3e2, 92"}, "exchange with a surface atom": {"prefactor": "2.7e12, 2.7e12, 2.7e12, 2.7e12 (assumed to be that for hopping in the easiest direction, so these rates may be tenfold off or more)", "r²SCAN+rVV10": "4.1e-6, 1.6e-2, 1.9e2, 3.4e4"}}, "routes_in_PBEsol": {"barrier for hopping, in the easiest direction": "Routes of this height span the whole plane. On the corrected potential one of them has 2 moves, of 3.9 and 1.8 Å, and advances by (1.9, -5.4) Å."}, "sites_and_saddles_in_PBEsol": {"lowest site": {"place": "0.3 Å from a long bridge (the lattice's own site)", "nearest_neighbours_A": "1 Cr at 2.16, 1 Ta at 2.41, 2 Ta at 2.66", "height_over_the_clean_slab's_outermost_atom_A": 1.44, "most_displaced_atom_of_the_slab": "Ta, by 0.10 Å", "adatom's_Bader_charge_e": -0.63, "adatom's_Hirshfeld_moment_muB": -0.03, "cell's_moment_muB": 2.01, "change_in_the_work_function_eV": -0.11, "atoms_around_the_adatom_A": "Co 0.00 0.00 0.00; Cr -0.78 -1.11 -1.68; Ta 1.13 1.59 -1.42; Ta -1.67 1.52 -1.40; Ta 1.99 -1.07 -1.40; Ta 0.15 0.21 -3.65; Ta -3.60 -1.10 -1.45; Ta 0.17 -3.76 -1.45"}, "saddle of the hop": {"energy_over_the_lowest_site_eV": 0.99, "place": "a short bridge", "nearest_neighbours_A": "1 Ta at 2.29, 1 Ta at 2.30", "height_over_the_clean_slab's_outermost_atom_A": 1.72, "most_displaced_atom_of_the_slab": "Cr, by 0.21 Å", "adatom's_Bader_charge_e": -0.54, "adatom's_Hirshfeld_moment_muB": 0.92, "cell's_moment_muB": 1.08, "change_in_the_work_function_eV": -0.16, "adatom's_rough_share_of_the_motion_along_the_path": 0.94, "atoms_around_the_adatom_A": "Co 0.00 0.00 0.00; Ta -0.41 1.41 -1.76; Ta 0.65 -1.37 -1.73; Cr -2.19 -1.23 -1.83; Ta 2.41 1.24 -1.65; Ta -3.27 1.46 -1.71; Ta -1.35 0.00 -3.93; Cr 3.46 -1.35 -1.95"}, "saddle of the exchange, whose barrier isn't given": {"energy_over_the_lowest_site_eV": 0.323, "nearest_neighbours_A": "1 Cr at 2.17, 1 Ta at 2.26, 1 Ta at 2.47, 1 Ta at 2.55, 1 Ta at 2.57", "height_over_the_clean_slab's_outermost_atom_A": -0.11, "most_displaced_atom_of_the_slab": "Ta, by 1.16 Å, with its neighbours 1 Co at 2.26, 1 Cr at 2.30, 1 Ta at 2.86, 1 Ta at 2.90, 1 Ta at 2.94 Å", "adatom's_Bader_charge_e": -0.99, "adatom's_Hirshfeld_moment_muB": -0.01, "cell's_moment_muB": 1.53, "change_in_the_work_function_eV": -0.09, "adatom's_rough_share_of_the_motion_along_the_path": 0.51, "atoms_around_the_adatom_A": "Co 0.00 0.00 0.00; Cr -0.46 2.12 -0.08; Ta 0.84 -2.00 0.63; Ta -2.22 -1.08 0.16; Ta 1.46 0.32 -2.06; Ta -1.40 0.38 -2.12; Ta 2.40 1.70 0.10; Ta -0.39 -2.34 -1.97; Ta -3.14 1.65 0.11; Ta 3.47 -1.02 0.11; Ta 0.53 3.04 -2.13; Ta 2.43 -2.37 -2.05; Ta -1.43 -3.80 0.14"}, "halfway structure of the exchange": {"energy_over_the_lowest_site_eV": 0.043, "nearest_neighbours_A": "1 Ta at 2.22, 1 Cr at 2.33, 1 Ta at 2.36", "height_over_the_clean_slab's_outermost_atom_A": -0.2, "most_displaced_atom_of_the_slab": "Ta, by 1.42 Å, with its neighbours 1 Co at 2.22, 1 Cr at 2.31, 1 Ta at 2.80, 1 Ta at 2.98, 1 Ta at 3.03 Å", "adatom's_Bader_charge_e": -0.96, "adatom's_Hirshfeld_moment_muB": 0.01, "cell's_moment_muB": 1.1, "change_in_the_work_function_eV": -0.17, "atoms_around_the_adatom_A": "Co 0.00 0.00 0.00; Ta 0.09 -2.01 0.93; Cr -1.11 2.04 -0.01; Ta 0.96 0.57 -2.08; Ta 1.93 1.91 0.19; Ta -2.67 -0.80 0.20; Ta -1.92 0.59 -2.00; Ta 2.78 -0.82 0.20; Ta -0.94 -2.15 -1.86; Ta 1.85 -2.18 -1.94; Ta -0.06 3.21 -1.99; Cr 0.98 -3.91 -0.04; Ta -2.10 -3.62 0.24"}, "other site 1": {"energy_over_the_lowest_site_eV": 0.296, "place": "0.3 Å from a threefold site", "nearest_neighbours_A": "1 Cr at 2.18, 2 Ta at 2.41", "height_over_the_clean_slab's_outermost_atom_A": 1.5, "most_displaced_atom_of_the_slab": "Cr, by 0.14 Å", "adatom's_Bader_charge_e": -0.57, "adatom's_Hirshfeld_moment_muB": 0.02, "change_in_the_work_function_eV": -0.13, "atoms_around_the_adatom_A": "Co 0.00 0.00 0.00; Cr 1.11 -0.79 -1.70; Ta 0.10 1.89 -1.50; Ta -1.75 -0.73 -1.50; Ta -2.78 1.96 -1.47; Ta 2.91 1.95 -1.47; Ta -0.87 -3.40 -1.47; Ta -0.88 0.62 -3.75; Ta 3.81 -0.74 -1.50; Ta 1.96 -3.34 -1.50"}}, "in_the_other_searches": {"r²SCAN+rVV10": {"lowest site": {"place": "0.2 Å from a long bridge (the lattice's own site)", "nearest_neighbours_A": "1 Cr at 2.31, 1 Ta at 2.52, 2 Ta at 2.63", "size_of_the_adatom's_moment_muB": 1.79}, "saddle of the easiest hop": {"place": "a short bridge", "nearest_neighbours_A": "2 Ta at 2.43", "size_of_the_adatom's_moment_muB": 1.85}}}, "clean_surface": {"work_function_eV": {"PBEsol": 4.66, "r²SCAN+rVV10": 4.66, "RPBE": 4.42}, "top_layer's_d_band_centre_from_the_Fermi_level_eV": {"PBEsol": {"Cr": 0.36, "Ta": 1.11}}, "largest_Hirshfeld_moment_of_an_atom_muB": {"PBEsol": 0.61, "r²SCAN+rVV10": 3.24, "RPBE": 2.44}}, "free_atom": {"moment_muB": {"PBEsol": 3.0, "r²SCAN+rVV10": 3.0, "RPBE": 3.0}}, "notes_on_the_results": {"doubts": ["The methods give the adatom unlike spins at its lowest site, with 0.0 μB in PBEsol, 1.8 μB in r²SCAN+rVV10 and 1.2 μB in RPBE."]}, "run_times": ["r²SCAN+rVV10 relaxation of a bulk metal in the DFT code (1 atoms): 12 s on 8 vCPUs (AMD EPYC).", "r²SCAN+rVV10 relaxation of a clean slab (64 atoms): 1,547 s on 16 vCPUs (AMD EPYC).", "PBEsol relaxation of a bulk metal in the DFT code (1 atoms): 8 s on 8 vCPUs (AMD EPYC).", "PBEsol relaxation of a clean slab, 2 runs (64 atoms): 512 to 2,498 s each on 16 vCPUs (AMD EPYC, Intel Xeon).", "search for sites and paths on the learned potential PET-OMat-S v1.0.0 (65 atoms): 367 s on 8 vCPUs (AMD EPYC).", "PBEsol single points that steer the search in the DFT code, 11 runs (65 atoms): 474 to 1,282 s each on 16 vCPUs (AMD EPYC, AMD EPYC 9755, Intel Xeon).", "search for sites and paths on the learned potential PET-OMat-S v1.0.0, corrected to the DFT points so far, 10 runs (65 atoms): 224 to 468 s each on 8 vCPUs (AMD EPYC, Intel Xeon).", "PBEsol points that settle a minimum, and its search for lower states, in the DFT code, 3 runs (65 atoms): 1,352 to 7,048 s each on 16 vCPUs (AMD EPYC, Intel Xeon).", "PBEsol points that settle a saddle, and its search for lower states, in the DFT code, 4 runs (65 atoms): 1,344 to 8,043 s each on 16 vCPUs (AMD EPYC, Intel Xeon).", "PBEsol single point of a clean slab, with the search for lower states, in the DFT code (64 atoms): 2,386 s on 16 vCPUs (AMD EPYC).", "PBEsol states of a free atom in the DFT code (1 atoms): 26 s on 8 vCPUs (AMD EPYC).", "PBEsol single points for the adatom's vibrations in the DFT code, 2 runs (65 atoms): 1,450 to 1,460 s each on 16 vCPUs (AMD EPYC 9755).", "r²SCAN+rVV10 single point of a clean slab, with the search for lower states, in the DFT code (64 atoms): 1,610 s on 16 vCPUs (AMD EPYC).", "r²SCAN+rVV10 states of a free atom in the DFT code (1 atoms): 152 s on 8 vCPUs (AMD EPYC).", "r²SCAN+rVV10 points that settle a minimum, and its search for lower states, in the DFT code (65 atoms): 2,145 s on 16 vCPUs (AMD EPYC).", "r²SCAN+rVV10 points that settle a saddle, and its search for lower states, in the DFT code (65 atoms): 16,017 s on 16 vCPUs (Intel Xeon Platinum 8259CL).", "r²SCAN+rVV10 points that settle a saddle, and its search for lower states, in the DFT code, 2 runs (65 atoms): 186 to 244 s each on one H100.", "r²SCAN+rVV10 points that settle a minimum, and its search for lower states, in the DFT code, 2 runs (65 atoms): 150 to 202 s each on one H100.", "RPBE relaxation of a bulk metal in the DFT code (1 atoms): 9 s on 8 vCPUs (AMD EPYC).", "RPBE relaxation of a clean slab, 2 runs (64 atoms): 174 to 3,041 s each on 16 vCPUs (AMD EPYC, Intel Xeon 6975P-C).", "RPBE single point of a clean slab, with the search for lower states, in the DFT code (64 atoms): 2,394 s on 16 vCPUs (Intel Xeon 6975P-C).", "RPBE states of a free atom in the DFT code (1 atoms): 30 s on 8 vCPUs (AMD EPYC).", "RPBE points that settle a minimum, and its search for lower states, in the DFT code, 2 runs (65 atoms): 5,898 to 9,275 s each on 16 vCPUs (AMD EPYC 9755, Intel Xeon 6975P-C).", "RPBE points that settle a saddle, and its search for lower states, in the DFT code, 2 runs (65 atoms): 4,387 to 9,458 s each on 16 vCPUs (AMD EPYC 9755, Intel Xeon).", "PBEsol points that settle a saddle, and its search for lower states, in the DFT code, 2 runs (65 atoms): 105 to 138 s each on one H100.", "r²SCAN+rVV10 single points that steer the search in the DFT code, 4 runs (65 atoms): 64 to 74 s each on one H100.", "RPBE points that settle a saddle, and its search for lower states, in the DFT code (65 atoms): 131 s on one H100."]}